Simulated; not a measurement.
{"formula": "Rb2Y2Te3S", "space_group": "P3m1", "property": "band gap", "method": {"name": "HSE06, without phonons or spin–orbit coupling, but for the values that name the coupling", "program": "dft", "known_error": "In our tests on 150 semiconductors to which it gave 1 to 4 eV, HSE06 missed the measured gap by 0.3 eV on average, and was up to about 1 eV too narrow in ionic ones."}, "notes": ["The change that spin–orbit coupling makes to the gap is from HSE06 made self-consistent with it.", "In our tests on 16 gaps under 4 eV, HSE06 with the coupling was 0.2 eV narrower than measured on average, and it can be 1 eV narrower in an ionic crystal."], "values": {"band_gap_eV": 1.83, "gap_type": "indirect", "valence_top_at": "Γ", "conduction_bottom_at": "M", "least_direct_gap_eV": 2.7, "least_direct_gap_at": "Γ", "band_gap_with_spin_orbit_eV": 1.52, "least_direct_gap_with_spin_orbit_eV": 2.38}, "structure": {"cell": {"a": 4.357, "c": 16.576}, "sites": [["Rb", "1a", 0, 0, 0], ["Rb", "1b", "1/3", "2/3", 0.4791], ["Y", "1c", "2/3", "1/3", 0.2178], ["Y", "1c", "2/3", "1/3", 0.7397], ["Te", "1a", 0, 0, 0.3254], ["Te", "1a", 0, 0, 0.6337], ["Te", "1b", "1/3", "2/3", 0.8461], ["S", "1b", "1/3", "2/3", 0.1377]], "relaxed_in": "r²SCAN+rVV10", "starting_structure": "a calculated one from the Open Quantum Materials Database"}, "ground_state": {"method": "r²SCAN+rVV10", "program": "dft", "energy_above_hull_meV_per_atom": 33, "band_gap_eV": 1.45, "band_gap_with_spin_orbit_eV": 1.16, "magnetic_order": "none"}, "run_times": {"this_property": ["HSE06 single point with band energies (8 atoms, 72 k-points, bands at 1 k-point): 27 s on 16 vCPUs (Intel Xeon).", "HSE06 single point (8 atoms, 16 k-points): 9 s on 16 vCPUs (Intel Xeon).", "HSE06+SOC single point (8 atoms, 16 k-points): 76 s on 16 vCPUs (Intel Xeon).", "Together these used 30 vCPU-minutes."]}}